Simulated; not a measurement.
{"formula": "CaLu2O4", "space_group": "Fd-3m", "property": "orbital make-up of the electronic states", "method": {"name": "r²SCAN, with Löwdin's projections of the states", "program": "our DFT code", "known_error": "In our tests on 61 crystals, our DFT code and VASP agreed within 0.05 eV on a centre and 1 point on a share nine times in ten, but another choice of orbitals often changes a share by 10 to 60% of itself, and typically moves a centre by 0.1 eV, or by 0.3 for an early metal's d and 0.7 for a metal's p."}, "notes": ["Our DFT code projects the states on free atoms' orbitals, made orthogonal by Löwdin's method, and our own script averages over energy, so counts and shares are approximate.", "A shell's centre is the mean energy of the middle 80% of its filled states, over all its element's atoms, and its marks are the means around their 10% and 90% points. Its count includes its share of the bonds, so a formally empty shell has one too.", "What a shell has below the lowest energy that is counted, as in the 2s bands of N, O and F, is left out, so its count can be short.", "Energies are from the valence-band top, and states are counted down to −12 eV. A shell may have gaps between its marks, so its centre is a mean and needn't be a level. Weight in a distant band can pull a mark far out, and the centre too.", "The shares of the highest filled and the lowest empty state are means over any states that are degenerate with them. Those within 0.3 eV can differ, since a flatter band nearby can outweigh that state.", "The empty d shell of Ca is projected on for the shares, and not for the counts.", "The d shells of Ca and Lu are wide enough to take in part of the neighbours' states, so their weight in the filled states can be too high.", "r²SCAN puts Lu's filled 4f levels too high, so their centre is too shallow, and their share of the highest filled states can be too high.", "These states are calculated without spin–orbit coupling, which would split Lu 4f.", "The remaining notes are on the crystal's structure and ground state.", "The gap in r²SCAN is typically 20 to 30% too narrow, by our tests."], "caution": "Some of these results are doubtful; see the notes after them.", "values": {"filled_shells": {"Lu 5d": {"electrons_per_atom": 1.2, "centre_eV": -2.29, "lower_mark_eV": -3.2, "upper_mark_eV": -1.0}, "Lu 4f": {"electrons_per_atom": 14.0, "centre_eV": -1.44, "lower_mark_eV": -2.0, "upper_mark_eV": -0.8}, "O 2p": {"electrons_per_atom": 5.1, "centre_eV": -1.75, "lower_mark_eV": -2.9, "upper_mark_eV": -0.3}}, "shares_within_0.3_eV_of_the_valence_band_top_percent": {"O 2p": 67, "Lu 4f": 29, "Ca 3d": 1, "Lu 5d": 1, "the rest": 2}, "shares_within_0.3_eV_of_the_conduction_band_bottom_percent": {"Lu 5d": 8, "O 2p": 7, "the rest": 85}, "shares_of_the_highest_filled_state_percent": {"O 2p": 75, "Lu 4f": 24, "the rest": 2}, "shares_of_the_lowest_empty_state_percent": {"Lu 5d": 7, "O 2p": 4, "the rest": 89}}, "structure": {"origin_choice": 2, "cell": {"a": 9.426}, "sites": [["Ca", "8a", 0.125, 0.125, 0.125], ["Lu", "16d", 0.5, 0.5, 0.5], ["O", "32e", 0.2638, 0.2638, 0.2638]], "relaxed_in": "r²SCAN", "starting_structure": "a calculated one from the Open Quantum Materials Database"}, "ground_state": {"method": "r²SCAN", "program": "our DFT code", "energy_above_hull_meV_per_atom": 36, "magnetic_order": "none"}, "notes_on_the_results": {"notes": ["The rest of the states lies in shells that aren't named, such as most elements' outer s, or in no orbital, as between the atoms. At the conduction-band bottom it is so large that the named shells are a poor description. Most metals' empty p shells aren't projected on, so their neighbours' counts and shares take in part of that weight."]}, "run_times": {"this_property": ["Our DFT code, r²SCAN single point with density of states, 2 runs (14 atoms, 5×5×5 k-mesh, 10×10×10 k-mesh for the density of states): 8 to 11 s each on 16 vCPUs (AMD EPYC).", "Of these, the runs added for the analysis of the shells (methods run: r²SCAN) used 2.1 vCPU-minutes.", "Of these, the runs added for the analysis of the band edges (methods run: r²SCAN) used 2.9 vCPU-minutes.", "A calculation may also rest on runs that weren't added for it."]}}